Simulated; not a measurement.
{"formula": "BiTe2", "space_group": "C2/m", "property": "one free layer's structure and bands, and the energy to peel it off the crystal", "method": {"name": "r²SCAN+rVV10, with HSE06 for the gap that is marked so", "program": "dft", "known_error": "In our tests its exfoliation energies lay within the wide scatter of measurements for three crystals and 35% under the one measurement for a fourth, the gaps of 11 monolayers were on average a fifth narrower than tunnelling spectra give on a substrate (which itself narrows them), and the ionisation energies of three dichalcogenides were within 0.15 eV of the usual values on a substrate, so that with the narrow gaps their affinities came out 0.4 to 0.6 eV too large, while wide-gap BN's ionisation energy was 1.5 eV too small. Those tests were all without HSE06."}, "notes": ["Energies are for each Å² that the layer has in the crystal.", "Here k is in the reciprocal vectors of the layer's cell.", "The layer's other figures leave out spin–orbit coupling.", "The shortest contact between the crystal's layers is Te–Te.", "The layer was relaxed with about 14 Å of vacuum between its images, keeping its symmetry, and wasn't tested for distortions or unstable vibrations. Its cell is converged to about 0.3% by its stress, with any steps made between relaxations in fixed cells.", "The space group and the ground state are the bulk crystal's, as are the sizes of the errors in the later notes, though their warnings about the method hold for the layer too.", "The remaining notes are on the crystal's structure and ground state.", "Without spin–orbit coupling, the gap in r²SCAN+rVV10 of a compound of Pb, Bi or Po can be far wider than the real one, as it is in PbTe and Bi₂Te₃.", "With spin–orbit coupling a gap in r²SCAN+rVV10 is usually too narrow, so it needn't be nearer the real one than the gap without."], "caution": "Some of these results are doubtful; see the notes after them.", "structure": {"free_layer": {"layer_group_in_its_standard_setting": "c2/m11", "cell": {"a": 4.46, "b": 8.549, "gamma": 105.12}, "columns": ["element", "x", "y", "height_Å"], "atoms": [["Bi", 0.3559, 0.7118, -0.295], ["Bi", 0.6441, 0.2882, 0.295], ["Te", 0.7601, 0.5202, -1.854], ["Te", 0.0423, 0.0846, -1.191], ["Te", 0.9577, 0.9154, 1.191], ["Te", 0.2399, 0.4798, 1.854]], "relaxed_in": "r²SCAN+rVV10"}, "bulk_crystal": {"cell": {"a": 18.362, "b": 4.422, "c": 13.193, "beta": 128.14}, "sites": [["Bi", "4i", 0.1164, 0, 0.4045], ["Bi", "4i", 0.1969, 0, 0.0854], ["Te", "4i", 0.1542, 0, 0.8325], ["Te", "4i", 0.2954, 0, 0.6616], ["Te", "4i", 0.4082, 0, 0.4494], ["Te", "4i", 0.4624, 0, 0.0645]], "relaxed_in": "r²SCAN+rVV10", "starting_structure": "a guess, made by putting other elements into another crystal's structure, and relaxing or resizing it with learned potentials"}}, "values": {"exfoliation_energy_meV_per_Å2": 21.0, "exfoliation_energy_meV_per_atom": 142, "exfoliation_energy_without_relaxing_the_layer_meV_per_Å2": 31.2, "layer_band_gap_eV": 0.92, "layer_gap_is_direct": false, "layer_least_direct_gap_eV": 1.29, "layer_valence_top_at": "Γ", "layer_conduction_bottom_at": "k = (0, 0.5)", "layer_band_gap_hse06_eV": 1.18, "layer_band_gap_with_spin_orbit_eV": 0.47, "layer_ionisation_energy_eV": 5.1, "layer_electron_affinity_eV": 4.18, "layer_magnetic_order": "none", "layer_thickness_between_outermost_nuclei_Å": 3.71, "layer_strain_when_freed_percent": {"least": -10.1, "greatest": 0.9}, "layer_spacing_in_the_crystal_Å": 5.19, "shortest_contact_between_layers_Å": 3.6}, "ground_state": {"method": "r²SCAN+rVV10", "program": "dft", "energy_above_hull_meV_per_atom": 47, "magnetic_order": "none"}, "notes_on_the_results": {"notes": ["The layer changes its shape when it's freed, with atoms moving by up to 0.8 Å.", "Where the edges lie is less sure than the gap, since other valleys may come close.", "In HSE06, by the DFT code, at the same positions and without spin–orbit coupling, the layer's gap is 1.18 eV, indirect by 0.40 eV. The crystal's gap in HSE06 is 0.70 eV.", "In the DFT code's r²SCAN+rVV10, the layer's gap is 0.47 eV with spin–orbit coupling and 0.92 eV without. The gaps alone don't show whether it has inverted the bands.", "The remaining notes are on the crystal's structure and ground state.", "Learned potentials relaxed some other structures of this formula and put them higher, and DFT didn't calculate them, so one may still be lower."]}, "run_times": {"this_property": ["r²SCAN+rVV10 single point, 10 runs (12 atoms, 112 k-points): 10 to 24 s each on 16 vCPUs, summing to 3.0 min.", "r²SCAN+rVV10 single point, 4 runs (6 atoms, cell with vacuum): from 10 s (24 k-points) to 15 s (28 k-points) on 4 vCPUs (AMD EPYC), summing to 50 s.", "r²SCAN+rVV10 relaxation in a fixed cell, 18 runs (6 atoms, 28 k-points, cell with vacuum): from 7 s (6 steps) to 21 s (9 steps) on 16 vCPUs, summing to 3.1 min.", "r²SCAN+rVV10 single point with band energies, 2 runs (6 atoms, 28 k-points, bands at 60 k-points, cell with vacuum): 8 to 12 s each on 16 vCPUs (AMD EPYC).", "r²SCAN+rVV10 single point with band energies, 2 runs (6 atoms, 28 k-points, cell with vacuum): 10 s (bands at 11 k-points) and 13 s (bands at 17 k-points) on 4 vCPUs (AMD EPYC).", "HSE06 single point with band energies, 2 runs: 19 s (6 atoms, 24 k-points, bands at 4 k-points, cell with vacuum) and 30 s (12 atoms, 48 k-points, bands at 6 k-points) on 32 vCPUs (AMD EPYC).", "r²SCAN+rVV10+SOC single point with band energies, 2 runs (6 atoms, 24 k-points, cell with vacuum): 22 s (bands at 12 k-points) and 22 s (with a search for the band edges over many further k-points) on 16 vCPUs (AMD EPYC).", "Together these used 2.4 vCPU-hours."]}}